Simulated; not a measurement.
{"formula": "RbPd2O3", "space_group": "R-3m", "property": "phonon spectrum", "method": {"name": "harmonic phonons by finite displacements in r²SCAN", "program": "The DFT code for the forces and phonopy 4.13 for the interpolation, with our own scripts for the force constants and sums", "known_error": "In our tests of r²SCAN on insulators without moments, the highest optical frequency at Γ, without any longitudinal shift, was typically 1.3% from the measured one (91 crystals) and the entropy at 298 K 1.2% (62), with nine in ten within about 6 and 4%, but one soft polar mode was 30% too low."}, "notes": ["The force constants are from frozen waves at 4 distinct wavevectors, on a superlattice that is at least 12 Å across.", "The LO–TO splitting is from Born charges and ε∞ found by perturbation theory with r²SCAN.", "The optical frequencies at Γ are without the shift of the longitudinal modes.", "The sums over the modes are given whether or not the crystal survives to each temperature, and leave out anharmonicity and thermal expansion.", "An instability between the calculated wavevectors could be missed, as could a weak one to a uniform strain.", "The Debye temperature is that of a Debye spectrum with the same mean frequency, and can lie far from the usual one, which rests on the sound waves.", "Wavevectors q are in the reciprocal axes of the conventional cell."], "caution": "Some of these results are doubtful; see the notes after them.", "structure": {"cell": {"a": 6.157, "c": 19.263}, "sites": [["Rb", "6c", 0, 0, 0.1703], ["Pd", "3a", 0, 0, 0], ["Pd", "9e", 0.5, 0, 0], ["O", "18h", 0.1666, 0.8334, 0.7181]], "relaxed_in": "r²SCAN", "starting_structure": "a calculated one, made by putting other elements into a structure from the Materials Project or the Crystallography Open Database and relaxing it with the learned potential PET-OMat"}, "values": {"has_imaginary_modes": false, "highest_frequency_cm-1": 595, "optical_frequencies_at_gamma_cm-1": [70, 70, 94, 94, 110, 130, 133, 133, 177, 177, 194, 204, 238, 317, 317, 363, 363, 412, 464, 468, 477, 477, 482, 482, 493, 493, 508, 508, 509, 546, 548, 548, 549], "highest_longitudinal_frequency_at_gamma_cm-1": 595, "frequencies_at_zone_boundary_cm-1": {"q = (0, 0, 3/2)": [33, 33, 61, 61, 81, 92, 92, 109, 134, 134, 143, 177, 177, 186, 204, 237, 317, 317, 363, 363, 412, 463, 467, 477, 477, 483, 483, 493, 493, 508, 508, 509, 548, 548, 548, 571], "q = (1/2, 0, 1/2)": [50, 65, 72, 86, 92, 94, 112, 114, 117, 126, 129, 155, 163, 182, 189, 216, 240, 296, 402, 432, 446, 450, 453, 464, 478, 483, 491, 503, 505, 510, 511, 513, 535, 535, 566, 570], "q = (0, 1/2, 1)": [55, 62, 75, 98, 99, 101, 110, 112, 112, 121, 124, 151, 165, 183, 189, 216, 239, 296, 402, 428, 445, 446, 454, 464, 478, 481, 491, 501, 509, 511, 511, 513, 533, 535, 566, 575]}, "dispersion_cm-1": {"(ζ, 0, 0)": {"ζ = 0": [0, 0, 0, 70, 73, 94, 94, 110, 130, 133, 134, 177, 177, 194, 204, 238, 317, 317, 363, 363, 412, 465, 468, 477, 477, 482, 493, 493, 494, 508, 509, 519, 546, 548, 549, 595], "ζ = 3/4*": [48, 55, 69, 72, 88, 94, 94, 109, 121, 131, 135, 156, 173, 191, 196, 217, 285, 306, 379, 392, 429, 455, 463, 473, 483, 486, 489, 492, 504, 507, 515, 515, 540, 550, 553, 573], "ζ = 3/2": [55, 62, 75, 98, 99, 101, 110, 112, 112, 121, 124, 151, 165, 183, 189, 216, 239, 296, 402, 428, 445, 446, 454, 464, 478, 481, 491, 501, 509, 511, 511, 513, 533, 535, 566, 575]}, "(ζ, ζ, 0)": {"ζ = 0": [0, 0, 0, 70, 73, 94, 94, 110, 130, 133, 134, 177, 177, 194, 204, 238, 317, 317, 363, 363, 412, 465, 468, 477, 477, 482, 493, 493, 494, 508, 509, 519, 546, 548, 549, 595], "ζ = 1/3*": [52, 64, 78, 84, 91, 102, 104, 120, 120, 128, 143, 143, 172, 172, 184, 196, 270, 270, 428, 429, 430, 455, 457, 458, 479, 485, 485, 500, 509, 509, 517, 517, 519, 556, 557, 563], "ζ = 1/2": [55, 62, 75, 98, 99, 101, 110, 112, 112, 121, 124, 151, 165, 183, 189, 216, 239, 296, 402, 428, 445, 446, 454, 464, 478, 481, 491, 501, 509, 511, 511, 513, 533, 535, 566, 575]}, "(0, 0, ζ)": {"ζ = 0": [0, 0, 0, 70, 70, 94, 94, 110, 133, 133, 154, 177, 177, 199, 204, 238, 317, 317, 363, 363, 412, 465, 470, 477, 477, 482, 482, 493, 493, 508, 508, 509, 546, 548, 548, 570], "ζ = 3/4*": [22, 22, 53, 66, 66, 93, 93, 109, 134, 134, 150, 177, 177, 193, 204, 238, 317, 317, 363, 363, 412, 465, 467, 477, 477, 483, 483, 493, 493, 509, 509, 509, 547, 548, 548, 571], "ζ = 3/2": [33, 33, 61, 61, 81, 92, 92, 109, 134, 134, 143, 177, 177, 186, 204, 237, 317, 317, 363, 363, 412, 463, 467, 477, 477, 483, 483, 493, 493, 508, 508, 509, 548, 548, 548, 571]}}, "density_of_states": {"bin_width_cm-1": 40, "percent_of_modes": [1, 9, 13, 10, 9, 3, 2, 3, 0, 3, 4, 11, 21, 7, 4]}, "mean_frequency_cm-1": 315, "mean_frequency_by_element_cm-1": {"Rb": 91, "Pd": 210, "O": 459}, "debye_temperature_of_the_mean_frequency_K": 604, "widest_gap_cm-1": 46, "branch_groups": [{"branches": 18, "range_cm-1": [0, 317], "kinetic_energy_percent": {"Pd": 58, "Rb": 33}}, {"branches": 18, "range_cm-1": [363, 595], "kinetic_energy_percent": {"O": 91}}], "zero_point_energy_meV_per_atom": 58.6, "vibrational_free_energy_meV_per_atom": {"50 K": 58, "100 K": 55, "200 K": 43, "298 K": 22, "600 K": -78, "1000 K": -267}, "vibrational_entropy_J_per_K_mol_atoms": {"50 K": 2.7, "100 K": 7.6, "200 K": 16.4, "298 K": 23.6, "600 K": 39.0, "1000 K": 51.2}, "isochoric_heat_capacity_J_per_K_mol_atoms": {"50 K": 4.9, "100 K": 9.5, "200 K": 16.2, "298 K": 19.9, "600 K": 23.4, "1000 K": 24.4}, "isochoric_specific_heat_at_298_K_J_per_g_K": 0.345, "mean_on_site_force_constant_N_per_m": {"Rb": 47, "Pd": 384, "O": 210}, "rms_displacement_along_one_axis_at_298_K_Å": null, "rms_displacement_along_one_axis_at_0_K_Å": {"Rb": 0.05, "Pd": 0.034, "O": 0.053}, "rms_displacement_by_axis_at_298_K_Å": null}, "ground_state": {"method": "r²SCAN", "program": "dft", "energy_above_hull_meV_per_atom": 0, "magnetic_order": "none"}, "notes_on_the_results": {"notes": ["The zone's boundary is listed only where a wave doubles the cell. The softest mode there has 82% of its kinetic energy on Pd and 17% on O, and moves the atoms mostly perpendicular to c.", "In the interpolation, a few waves near zero frequency give 11% of the atoms' mass-weighted mean square displacement when warm. So the displacements at 298 K are unsettled and may be far off, and those at 0 K and the sums at 50 to 200 K are less sure than the rest.", "The dispersion's lines are in the reciprocal axes of the conventional cell, and run from Γ up to the wave that doubles the primitive cell. A point with * is interpolated, which is least sure for the lowest branches, and can make a real mode imaginary. At ζ = 0 the longitudinal modes have their shift for that direction. Here the interpolation may well make the lowest modes too soft.", "The remaining notes are on the crystal's structure and ground state.", "In our tests on compounds of Rh, Ir, Pd, Pt or Au with oxygen or a halogen, so narrow a gap in r²SCAN was typically 45 to 65% narrower than HSE06's, which may itself be too wide."]}, "run_times": {"this_property": ["r²SCAN single point (12 atoms, 400 k-points): 32 s on 4 vCPUs (Intel Xeon).", "r²SCAN single point, 40 runs: from 24 s (12 atoms, 400 k-points) to 3.2 min (24 atoms, 200 k-points) on 16 vCPUs, summing to 53 min.", "r²SCAN DFPT permittivity and Born charges with their ground state (12 atoms, 100 k-points, further k-points of its own for the field's response): 41 s on 16 vCPUs (Intel Xeon).", "phonopy, phonon spectrum and thermal properties from given force constants (12 atoms): 3 s on 4 vCPUs (AMD EPYC).", "phonopy, phonon density of states from given force constants (12 atoms): 2 s on 4 vCPUs (AMD EPYC).", "phonopy, phonon dispersion from given force constants (12 atoms): 1 s on 4 vCPUs (AMD EPYC).", "Together these used 14 vCPU-hours."]}}